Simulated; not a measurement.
{"formula": "MgMn6As4", "space_group": "P-6m2", "property": "magnetic moments under pressure", "method": {"name": "r²SCAN, from cells of slightly less and more volume with the shape and atoms relaxed, at 0 K", "program": "dft", "known_error": "In our tests of r²SCAN on three strongly magnetic metals, the net moment's fall with pressure was within 12% of the measured one in two of them, but three times too small in YFe₂, and in 29 crystals whose d ln m/d ln V was 1 or more, another meta-GGA found no magnetic order in half, and typically differed by a factor of two in the rest."}, "notes": ["r²SCAN can give V, Cr or Mn moments that are too large, or that the real metal lacks, and may then make it far too soft. In one test, on ten metals in which a third or more of the atoms were of those elements and had at least 1 μB, three bulk moduli were 24 to 43% below the measured ones, and the rest within 18%.", "The remaining notes are on the crystal's structure and ground state.", "A non-collinear magnetic order, of which none was calculated, may be lower.", "r²SCAN can give a metal moments that are too large, or that the real one lacks, and can choose the wrong order.", "r²SCAN's large moments on Mn made several metals' volumes over 5% too large in our tests."], "caution": "The crystal's structure or ground state is in some doubt; see the notes after the results.", "structure": {"cell": {"a": 7.503, "c": 3.709}, "sites": [["Mg", "1a", 0, 0, 0], ["Mn", "3j", 0.5389, 0.4611, 0], ["Mn", "3k", 0.2007, 0.7993, 0.5], ["As", "1c", "1/3", "2/3", 0], ["As", "3k", 0.8258, 0.1742, 0.5]], "relaxed_in": "r²SCAN", "starting_structure": "a calculated one from the Alexandria database"}, "values": {"log_moment_slope_with_log_volume": 0.7, "hydrostatic_bulk_modulus_GPa": 65.6}, "ground_state": {"method": "r²SCAN", "program": "dft", "energy_above_hull_meV_per_atom": 61, "magnetic_order": "ferrimagnetic", "kind_of_order_is_decided_in_this_method": false}, "notes_on_the_results": {"notes": ["With 2% less and more volume (steps of 0.02 in ln V), and the shape and atoms relaxed, in the same magnetic order, the pressure changes by +1.36 and −1.26 GPa, which is a bulk modulus of 65.6 GPa. Each 1% of volume changes a by 0.32% and c by 0.36%.", "The integral of the spin density's size, which is 2.21 μB per atom, changes by −1.44% when squeezed and by +1.37% when stretched, so d ln m/d ln V is 0.70. The net moment changes by +0.012 and −0.004 μB per formula unit.", "The remaining notes are on the crystal's structure and ground state.", "The magnetic order is undecided, since the lowest states are too close to rank with confidence.", "In its magnetic order, a distortion strains the crystal by up to 0.3% and shifts atoms by up to 0.10 Å, which is averaged out in the structure that is given."]}, "run_times": {"this_property": ["r²SCAN relaxation in a fixed cell, 6 runs (11 atoms, 528 k-points, spin-polarised): from 33 s (3 steps) to 2.6 min (5 steps) on 16 vCPUs, summing to 6.5 min."]}}